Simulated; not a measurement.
{"material": "amorphous SiO₂/largely crystalline HfO₂ with an oxide layer of 75% Nd and 25% Sr", "family": "dipole layers between amorphous silica and largely crystalline hafnia", "design": {"dopant": "Nd", "codopant": "Sr", "share": 25}, "added_cations_1e14_per_cm2": {"Nd": 5.44, "Sr": 1.81}, "method": "Learned potentials made this structure. NEP89 quenched the two films, and PET-MAD relaxed them, and then, with every mass set to 25 u, melted the middle of the stack at 5000 K, held it at 3200 K for 4.5 ps, cooled it to 1400 K in 9 ps and then to 100 K, and relaxed it. r²SCAN in our DFT code at 500 eV (PAW, Γ point, dipole correction) then relaxed it for up to 12 steps, towards 0.12 eV/Å. Atoms tagged 0 stayed where the potentials put them, and those tagged 2 moved as one body. The undoped stacks' and crystalline oxides' values were calculated beforehand in our DFT code, with the same PAW files. A threshold shift is the vacuum step of a blank, which is the same stack with a layer of HfO₂, less this stack's. The learned potential is poor for open 4f shells, so it melted La in place of Nd, and only the DFT relaxation tells the two apart. There Nd is trivalent, with its 4f electrons held in the core, so their levels are left out of the gap.", "check_against_measurements": "This method missed its check: for six elements, differences between mean shifts were 0.32 V off, where 0.25 was allowed and predicting no change gives 0.44. That supports a large change's direction, and not its size. The other quantities are unchecked. No measured shift was compared for Nd. Measured with Sr alone, in other stacks: the most negative of five caps of unknown dose (Kirsch et al., Applied Physics Letters, 2008), whose shifts were 0.25 to 0.6 V in size (Sivasubramani et al., VLSI Symposium 2007).", "limits": "There is no silicon channel, gate metal or fixed charge, and the layer was put at the interface by hand. The potentials have no explicit long-range electrostatics. PET-MAD's energies favour large dipoles more than r²SCAN's do, so it probably exaggerates differences between layers. The slab's free faces can set its gap. The melt's height is fixed by an assumed volume for each oxide, which the added thickness mostly repeats.", "note": "This is one small glass. Its step scatters from glass to glass by 0.6 to 1.2 V, depending on the layer, so only the mean of many is a prediction. A state's shares are as our DFT code divides it among the atoms, and another division would give other shares.", "caution": "Some of these results are doubtful; see the notes after them.", "zero_of_the_shifts": "The blank only adds HfO₂ to HfO₂, which should shift nothing, yet its vacuum step lies 0.26 ± 0.05 V from that of the stack with no layer, for an unknown cause. So the zero of these shifts is unsure by about that much, and those from the blank were mostly more negative than the measured ones.", "threshold_shift_of_all_cells_V": {"mean": -0.916, "standard_error": 0.079, "cells": 127, "mean_from_the_stack_with_no_layer": -0.652}, "r2SCAN": {"vacuum_step_hafnia_less_silica_eV": -1.13, "slab_gap_eV": 3.366, "highest_filled_state_shares": {"Si": 0.05, "O": 0.94, "Hf": 0.0, "Sr": 0.01, "Nd": 0.0}, "lowest_empty_state_shares": {"Si": 0.0, "O": 0.4, "Hf": 0.6, "Sr": 0.0, "Nd": 0.0}, "threshold_shift_V": -0.243, "largest_force_left_eV_per_angstrom": 0.638, "dopants": {"Nd": {"effective_coordination_number": 5.88, "oxygen_bond_angstrom": 2.402, "share_of_its_oxygens_on_Si": 0.82, "share_of_its_oxygens_on_Hf": 0.5}, "Sr": {"effective_coordination_number": 5.32, "oxygen_bond_angstrom": 2.503, "share_of_its_oxygens_on_Si": 0.5, "share_of_its_oxygens_on_Hf": 0.5}}, "Si_O_Si_bridges": 35, "oxygens_on_one_Si": 26, "O_O_bonds": 0}, "structure_from_the_learned_potentials": {"cell_angstrom": [10.5, 10.5, 29.0], "elements": "Si Si Si O Si O Si O O O O Si Si Si Si O O Si O Si Si O O Si O Si O O Si O O Si O Si O Si Si O Si Si Si O O O O O O O O Si O O O O Si O O O O O O O O O O O O O O O O O O Hf Hf O O O O O O O O O Hf O O O O O O O O Hf O O O Hf O Hf O O Hf O Hf Hf Hf O O O Hf O O Hf Hf O O Hf O O Hf Hf O O O Hf Hf O O Hf Hf O Hf O O O O Hf Hf O O Hf O O Sr O Nd O O Nd O Nd O O O Nd O O O O Nd Sr Nd", "tags": "1011110001110111010111011010011010000100011100000101010010010000010101112111121121112221222121112212112211222222221122221121211112112121121212211111111111111111111", "positions_angstrom": [[4.476, 6.594, 10.592], [4.583, 10.281, 6.039], [7.212, 1.623, 15.877], [0.12, 8.679, 10.138], [8.357, 5.624, 14.136], [7.986, 4.118, 10.069], [7.96, 3.932, 8.424], [3.571, 0.845, 5.281], [2.392, 4.998, 7.543], [7.27, 9.168, 12.548], [5.807, 6.758, 9.62], [9.271, 8.049, 9.537], [2.43, 1.911, 5.798], [10.018, 2.93, 16.391], [3.218, 1.381, 12.859], [3.061, 0.528, 9.72], [4.439, 0.126, 7.641], [3.322, 4.302, 12.077], [9.932, 1.533, 7.297], [8.703, 5.215, 11.081], [8.014, 10.093, 11.42], [4.576, 5.159, 11.421], [4.771, 2.489, 8.819], [2.262, 8.773, 15.033], [3.938, 2.791, 12.232], [3.667, 1.329, 8.443], [3.25, 6.573, 9.546], [2.744, 3.464, 5.369], [8.448, 7.494, 6.595], [8.08, 9.08, 10.051], [1.697, 1.325, 12.282], [3.612, 7.319, 6.326], [1.184, 6.626, 12.051], [7.721, 10.218, 5.857], [0.664, 5.128, 5.677], [2.115, 6.365, 8.374], [6.062, 6.389, 8.064], [10.183, 4.626, 11.221], [2.249, 4.91, 5.918], [8.604, 1.15, 8.15], [9.87, 1.815, 5.693], [2.907, 4.712, 13.571], [8.799, 6.668, 10.366], [2.15, 4.37, 10.988], [9.361, 3.34, 5.356], [0.924, 1.578, 5.228], [7.606, 2.42, 7.966], [9.434, 7.773, 7.873], [8.337, 8.736, 5.555], [1.002, 5.54, 10.906], [4.711, 6.505, 7.204], [4.288, 0.229, 12.502], [7.852, 10.403, 7.47], [6.87, 0.68, 11.009], [9.651, 4.77, 6.099], [9.295, 4.494, 7.672], [0.839, 6.082, 9.341], [6.132, 10.405, 5.512], [3.072, 6.178, 5.269], [7.944, 5.218, 12.536], [4.128, 8.732, 5.739], [7.008, 7.414, 7.289], [8.808, 6.131, 5.765], [6.715, 4.896, 8.054], [2.352, 7.602, 7.335], [0.632, 1.746, 16.607], [8.712, 0.802, 5.114], [4.468, 7.861, 11.537], [2.51, 1.845, 7.425], [9.17, 1.038, 9.62], [7.254, 0.045, 16.268], [2.655, 4.933, 16.251], [8.588, 1.676, 23.813], [7.137, 6.143, 16.648], [8.602, 0.017, 19.783], [0.244, 3.79, 15.241], [9.489, 10.455, 12.088], [8.558, 3.427, 21.858], [5.398, 5.203, 16.646], [6.527, 8.123, 16.587], [0.903, 8.662, 23.886], [4.632, 8.785, 20.282], [4.622, 4.517, 19.82], [9.626, 5.339, 20.166], [4.712, 5.165, 22.343], [8.592, 8.669, 23.822], [8.555, 10.416, 21.866], [3.848, 8.735, 14.975], [5.832, 3.418, 22.046], [3.342, 1.669, 23.825], [8.561, 6.927, 21.857], [7.41, 9.062, 19.068], [0.588, 6.921, 22.057], [8.431, 7.043, 19.598], [3.793, 7.259, 18.189], [8.912, 7.118, 17.581], [3.344, 8.66, 23.813], [7.302, 6.918, 23.439], [7.271, 4.24, 19.127], [9.968, 5.173, 22.344], [1.535, 9.413, 13.686], [3.995, 3.107, 17.907], [7.296, 3.422, 23.439], [3.309, 6.898, 21.865], [8.511, 9.022, 16.702], [5.879, 2.89, 18.93], [9.968, 8.668, 22.356], [3.302, 10.422, 21.868], [3.303, 3.409, 21.859], [3.342, 5.156, 23.819], [9.969, 1.67, 22.351], [0.901, 1.671, 23.881], [0.899, 5.171, 23.877], [7.3, 10.42, 23.447], [5.468, 8.397, 18.415], [1.953, 9.441, 19.14], [0.58, 3.42, 22.06], [2.053, 10.416, 23.456], [6.153, 8.666, 23.87], [0.581, 10.418, 22.073], [3.772, 5.349, 17.879], [2.924, 3.247, 19.759], [6.147, 5.169, 23.868], [9.704, 8.584, 20.243], [8.589, 5.177, 23.81], [1.41, 5.376, 14.756], [1.085, 0.214, 17.867], [7.436, 1.646, 19.517], [4.577, 1.765, 20.23], [2.052, 6.912, 23.45], [3.59, 10.461, 19.693], [6.635, 6.662, 18.781], [4.711, 1.67, 22.349], [9.912, 1.629, 20.228], [6.149, 1.675, 23.872], [2.14, 1.485, 19.125], [9.636, 10.212, 17.993], [4.72, 8.664, 22.346], [8.948, 3.427, 19.652], [5.827, 10.419, 22.062], [7.62, 6.986, 14.679], [2.052, 3.416, 23.448], [5.834, 6.915, 22.048], [7.897, 4.664, 15.355], [1.766, 7.198, 19.823], [8.79, 2.064, 15.662], [5.817, 9.546, 14.348], [1.711, 9.798, 16.223], [9.943, 5.951, 14.056], [4.433, 3.14, 15.534], [4.669, 10.216, 18.087], [0.718, 0.416, 10.351], [6.209, 1.653, 14.601], [3.001, 1.613, 14.454], [9.636, 3.546, 17.801], [5.043, 9.778, 10.523], [9.542, 9.342, 15.102], [6.412, 2.486, 16.997], [2.098, 4.879, 19.094], [1.528, 7.322, 15.136], [0.468, 0.837, 14.354], [5.95, 2.852, 10.769], [10.153, 8.131, 13.066]]}, "structure_after_r2SCAN": {"cell_angstrom": [10.5, 10.5, 29.0], "elements": "Si Si Si O Si O Si O O O O Si Si Si Si O O Si O Si Si O O Si O Si O O Si O O Si O Si O Si Si O Si Si Si O O O O O O O O Si O O O O Si O O O O O O O O O O O O O O O O O O Hf Hf O O O O O O O O O Hf O O O O O O O O Hf O O O Hf O Hf O O Hf O Hf Hf Hf O O O Hf O O Hf Hf O O Hf O O Hf Hf O O O Hf Hf O O Hf Hf O Hf O O O O Hf Hf O O Hf O O Sr O Nd O O Nd O Nd O O O Nd O O O O Nd Sr Nd", "tags": "1011110001110111010111011010011010000100011100000101010010010000010101112111121121112221222121112212112211222222221122221121211112112121121212211111111111111111111", "positions_angstrom": [[4.454, 6.57, 10.596], [4.583, 10.281, 6.039], [6.762, 1.804, 15.009], [0.098, 8.535, 10.171], [7.971, 5.669, 13.821], [7.979, 4.026, 10.034], [7.96, 3.932, 8.424], [3.571, 0.845, 5.281], [2.392, 4.998, 7.543], [6.97, 9.249, 12.11], [5.753, 6.809, 9.598], [9.261, 7.966, 9.496], [2.43, 1.911, 5.798], [9.589, 3.154, 15.692], [3.037, 1.254, 12.558], [3.018, 0.436, 9.639], [4.439, 0.126, 7.641], [3.184, 4.142, 11.726], [9.932, 1.533, 7.297], [8.626, 5.146, 11.021], [7.91, 10.126, 11.111], [4.48, 5.048, 11.235], [4.771, 2.489, 8.819], [1.867, 8.839, 14.706], [3.745, 2.629, 11.865], [3.667, 1.329, 8.443], [3.184, 6.69, 9.588], [2.744, 3.464, 5.369], [8.448, 7.494, 6.595], [8.094, 9.026, 9.86], [1.53, 1.28, 11.924], [3.612, 7.319, 6.326], [1.146, 6.429, 12.015], [7.721, 10.218, 5.857], [0.664, 5.128, 5.677], [2.115, 6.365, 8.374], [6.062, 6.389, 8.064], [10.111, 4.569, 11.18], [2.249, 4.91, 5.918], [8.604, 1.15, 8.15], [9.87, 1.815, 5.693], [2.698, 4.537, 13.196], [8.74, 6.61, 10.33], [2.052, 4.287, 10.605], [9.361, 3.34, 5.356], [0.924, 1.578, 5.228], [7.606, 2.42, 7.966], [9.434, 7.773, 7.873], [8.337, 8.736, 5.555], [0.918, 5.448, 10.768], [4.711, 6.505, 7.204], [4.116, 0.07, 12.316], [7.852, 10.403, 7.47], [6.791, 0.661, 10.546], [9.651, 4.77, 6.099], [9.295, 4.494, 7.672], [0.77, 6.102, 9.259], [6.132, 10.405, 5.512], [3.072, 6.178, 5.269], [7.656, 5.016, 12.316], [4.128, 8.732, 5.739], [7.008, 7.414, 7.289], [8.808, 6.131, 5.765], [6.715, 4.896, 8.054], [2.352, 7.602, 7.335], [0.228, 1.962, 15.955], [8.712, 0.802, 5.114], [4.552, 7.754, 11.659], [2.51, 1.845, 7.425], [9.195, 0.988, 9.599], [6.712, 0.163, 15.176], [2.242, 5.114, 15.606], [8.132, 2.038, 23.144], [6.786, 6.15, 16.352], [8.091, 0.401, 19.136], [-0.144, 3.896, 14.469], [9.314, 10.445, 11.905], [8.102, 3.789, 21.19], [5.006, 5.344, 16.104], [6.141, 8.238, 16.056], [0.447, 9.024, 23.218], [4.218, 9.118, 19.629], [4.256, 4.78, 19.057], [9.132, 5.68, 19.496], [4.256, 5.526, 21.674], [8.135, 9.031, 23.154], [8.099, 10.778, 21.198], [3.426, 8.611, 14.825], [5.376, 3.78, 21.378], [2.886, 2.031, 23.156], [8.105, 7.288, 21.188], [6.933, 9.462, 18.355], [0.132, 7.283, 21.388], [7.988, 7.456, 19.022], [3.326, 7.505, 17.594], [8.496, 7.44, 17.052], [2.887, 9.022, 23.144], [6.846, 7.28, 22.77], [6.949, 4.582, 17.976], [9.512, 5.535, 21.675], [1.345, 9.485, 13.27], [3.528, 3.322, 17.237], [6.84, 3.784, 22.77], [2.853, 7.26, 21.196], [8.011, 9.313, 16.139], [5.453, 3.223, 18.119], [9.512, 9.03, 21.687], [2.846, 10.783, 21.199], [2.847, 3.771, 21.19], [2.885, 5.518, 23.15], [9.512, 2.032, 21.682], [0.445, 2.033, 23.212], [0.442, 5.532, 23.208], [6.843, 10.782, 22.778], [4.972, 8.666, 17.758], [1.499, 9.744, 18.572], [0.124, 3.782, 21.392], [1.597, 10.778, 22.787], [5.696, 9.028, 23.202], [0.125, 10.779, 21.404], [3.313, 5.608, 17.198], [2.524, 3.508, 19.088], [5.691, 5.531, 23.199], [9.233, 9.011, 19.599], [8.132, 5.539, 23.141], [1.038, 5.503, 14.079], [0.58, 0.502, 17.322], [6.982, 2.116, 18.913], [4.165, 2.086, 19.545], [1.595, 7.274, 22.781], [3.158, 10.772, 19.036], [6.186, 6.985, 18.353], [4.255, 2.031, 21.68], [9.452, 1.976, 19.543], [5.693, 2.037, 23.203], [1.69, 1.778, 18.496], [9.096, 10.605, 17.351], [4.263, 9.026, 21.677], [8.521, 3.775, 18.901], [5.371, 10.781, 21.393], [6.923, 6.859, 14.189], [1.596, 3.778, 22.779], [5.378, 7.276, 21.379], [7.8, 4.777, 15.152], [1.238, 7.465, 19.086], [8.394, 2.169, 15.051], [5.438, 8.78, 13.832], [1.236, 9.948, 15.766], [9.477, 6.182, 13.624], [3.996, 3.286, 14.935], [4.217, 10.494, 17.433], [0.725, 0.232, 10.138], [5.952, 2.358, 13.736], [2.729, 1.565, 14.115], [9.397, 3.763, 17.158], [4.994, 9.732, 10.413], [9.194, 9.423, 14.641], [5.931, 2.473, 16.263], [1.698, 5.157, 18.472], [1.017, 7.437, 14.698], [0.166, 0.884, 13.878], [6.016, 2.8, 11.002], [9.998, 8.217, 12.762]]}, "notes_on_the_results": {"known_limit": "Where our DFT code holds a lanthanide's 4f shell in the core, it uses pslibrary's PAW files with an added f projector. That projector was set by agreement with VASP, so a repeat in VASP isn't wholly independent. "}, "run_times": ["melt and quench of 2 cells with the learned potential PET-MAD, 64 runs (163 atoms): 2,033 to 6,012 s each on 4 vCPUs (AMD EPYC, Intel Xeon).", "r²SCAN relaxation in our DFT code, 127 runs (163 atoms): 137 to 803 s each on 16 vCPUs (AMD EPYC, Intel Xeon).", "HSE06 single point in our DFT code, 4 runs (163 atoms): 498 to 912 s each on 16 vCPUs (AMD EPYC, Intel Xeon)."]}